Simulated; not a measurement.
{"subject": "A step of wet etching: the Si–O bond of Si(CH₃)₂F–OSiH₃, attacked in water by OH⁻, with 3 further water molecules", "context": "The cluster is a free molecule that stands for one site of a low-k organosilicate, with no lattice to hold it. The etchant is met in TMAH, KOH and ammonia baths. Clusters and etchants are crossed systematically, so this needn't be a workable etch, and one step's rate isn't a film's etch rate.", "cluster_smiles": "C[Si:1](C)(F)[O:2][SiH3]", "etchant_smiles": "[OH-:3]", "numbered_atoms": "1 is the centre, 2 leaves it, and 3 or an atom like it attacks. Protons on N, O, S and halogens are free to move, so the names are of the starting forms.", "total_charge": -1, "method": {"search": "A learned potential (OrbMol-v2), with a correction for the solvent that we fitted to DFT, searched at random for the complexes, intermediates and saddles, with protons passing directly or by way of the other molecules. It kept only paths on which the named etchant breaks the named bond, though a water may bind the centre too, and which leave the cluster's other bonds whole. So an attack by another of the molecules, on another bond or on a capping group may be faster. Most of that search ran on a quicker network that we taught to copy the potential, which then refined the lowest. All structures are closed shells, so no path by way of radicals, or of the solid's own electrons and holes, was searched.", "structures_and_vibrations": "B3LYP-D4 in PySCF, in a C-PCM continuum of water with SMD's radii (but at least 2 Å for metals), then converged the lowest candidates, followed each saddle downhill to both its ends by relaxations in short steps, and gave the vibrations, by differences of its forces. Its basis is def2-SVP on H to F, and def2-TZVP on heavier atoms without the main groups' f functions, with diffuse functions on N, chalcogens and halogens. Every structure, vibration and energy here is from DFT or beyond. ", "energies": "Final energies are single points by PySCF, in the def2-TZVPD basis with density fitting, in SMD's continuum of water at 25 °C, with SMD18's radii for Br and I and at least 2 Å for each metal. Elements past Kr have def2's scalar-relativistic core potentials, and there is no other relativity, no spin–orbit coupling and no counterpoise correction. The second continuum is C-PCM, with 1.2 times the van der Waals radii (1.32 Å for H, and at least 2.4 Å for metals) and no surface tensions. The values in a vacuum are on the same structures. There most ions with two or more negative charges don't bind their last electrons, which only the basis holds in. CCSD(T) is a composite estimate of its basis limit in a vacuum, with ωB97M-V's solvation energy added: Hartree–Fock in quadruple zeta, MP2's correlation extrapolated from triple and quadruple zeta (both by PySCF), and Psi4's DLPNO-CCSD(T) less its local MP2 in triple zeta, with its normal cut-offs, but for a tight one on pairs and looser ones on triples. The bases are jun-cc-pV(n+d)Z for H, B to F and Al to Cl, cc-pwCVnZ for the d block, and aug-cc-pwCVnZ less its highest diffuse shell for the heavier p block, with core potentials from Cu on. The d block's outer cores and the heavier p block's d shells are correlated, and other cores are frozen. On 14 small reactions of ours, the local approximation was 0.014 eV (0.6% of their mean size) from canonical CCSD(T) on average, and at most 0.04 eV (3%), and bound every complex a little too weakly.", "charges_and_bond_orders": "Charges, Wiberg's bond orders (both in intrinsic atomic orbitals) and frontier levels are ωB97M-V's in SMD. Atoms are numbered by their lines in that point's own structure, and angles are in degrees.", "free_energies": "A free energy adds to each method's energy the zero-point and thermal terms of a rigid rotor and harmonic oscillator, with Grimme's free-rotor entropy for soft modes, at 1 mol/L. Each state is the lowest arrangement that was found for it, with no symmetry number or entropy of conformers, so values are for one bond. Changes of conformer and of hydrogen bonds, the moves of protons away from an intermediate's centre or within the reactants' and products' complexes, and a metal's uptake of water are all taken to be fast.", "barriers_and_rates": "The barrier is the largest rise in free energy along the path, from the separate reactants, their complex, or any intermediate that is reached before that rise's top. B3LYP-D4, with estimated thermal terms, judges which minima off the path are so reached. But where such a minimum seemed deep enough to raise the barrier, and its way in lay within about 30 kJ/mol of that top, ωB97M-V at 25 °C settles it for all methods. Every method's barrier is along the path that is lowest by ωB97M-V, which needn't be its own lowest. Rates are Eyring's, with no tunnelling or recrossing. The continuum is that of pure water at 25 °C at every temperature, which is a rough stand-in for a hot or concentrated bath, and its own entropy is counted in the energy. Bringing molecules together costs a gas's entropy here, so a barrier from the separate reactants probably grows too fast with temperature, by roughly 15 kJ/mol in 100 K, and these rates give no reliable activation energy."}, "known_errors": "These calculations missed their check against measurements, in every method. On 31 measured rates of molecules in water, ωB97M-V's barriers are 13 kJ/mol (17%) off on average, which is over a hundredfold in rate. It orders 49 of 53 clearly different pairs of molecules' rates rightly, but its differences are about as far off as the measured ones are large. Against 19 etch rates of Si, Ge and their compounds, each taken as one site's barrier, it's 27 kJ/mol (30%) off, and orders only 16 of 21 clear pairs rightly, so it doesn't predict selectivities. Its 22 activation energies are 30 kJ/mol (51%) too low on average. No molecule tested an oxidation, fluoride's attack on Si, or any bond of Si or Ge but Si–O, and nothing tested HfO₂, ZrO₂, a low-k film or any III–V compound but AlN. For Si–O bonds, ωB97M-V's barriers are 13 kJ/mol (19%) too high on average for four methylsiloxanes with H₃O⁺ and OH⁻, but 30 (30%) too low against six etch rates of silica. Water's own path also runs in such a bath, so a barrier above water's doesn't mean that this etchant slows the step. In our own tests, three new searches in place of the one, with an earlier and less thorough way of following them up, moved 102 barriers by 4 kJ/mol (6%) on average, 13 of them by over 10, and by at most 26. Converging and vibrating the structures again in a triple-zeta basis on every atom moved 21 smaller cases' barriers by 1.2 kJ/mol (1.4%) on average, and by at most 4. The forces leave out the grid's response. Adding it, on a finer grid, moved 34 structures' free energies by 0.3 kJ/mol on average (0.4% of a typical barrier), and by at most 3.", "separate_reactants": {"about": "The zero of every level is the cluster alone at 1 mol/L, and the etchant together with its waters at 1 mol/L, each in the continuum.", "cluster": {"centre": "Si2", "centre's_charge": 1.8, "centre's_neighbours": [{"atoms": "Si2–O5", "group": "O(Si), which leaves", "length_ang": 1.638, "bond_order": 0.74, "charge": -1.01, "hydrogen_bonds_accepted": 0}, {"atoms": "Si2–C1", "group": "CH₃", "length_ang": 1.844, "bond_order": 0.83, "charge": -0.94, "angle_from_the_leaving_atom": 110}, {"atoms": "Si2–C3", "group": "CH₃", "length_ang": 1.846, "bond_order": 0.82, "charge": -0.94, "angle_from_the_leaving_atom": 111}, {"atoms": "Si2–F4", "group": "F", "length_ang": 1.638, "bond_order": 0.61, "charge": -0.6, "hydrogen_bonds_accepted": 0, "angle_from_the_leaving_atom": 105}], "highest_filled_eV": -10.592, "lowest_empty_eV": 0.923}, "etchant_with_its_waters": {"molecules": "OH⁻ + 3 H₂O", "highest_filled_eV": -9.85}}, "mechanism": "associative: the centre takes a new group, and the bond breaks afterwards", "lowest_path_found": [{"point": "the reactants' complex", "molecules": "Si₂C₂H₉OF + OH⁻ + 3 H₂O", "free_energy_at_25_C_kJ_per_mol": {"ωB97M-V": 37.8, "PBE0-D3(BJ)": 38.4, "r²SCAN-D4": 35.8, "LC-ωPBE-D3(BJ)": 40.8, "CCSD(T)": 40.0, "ωB97M-V in C-PCM": 45.5}, "energy_without_thermal_terms_by_ωB97M-V_kJ_per_mol": -24.0, "centre": "Si2", "centre's_charge": 1.77, "centre's_neighbours": [{"atoms": "Si2–O5", "group": "O(Si), which leaves", "length_ang": 1.647, "bond_order": 0.73, "charge": -1.0, "hydrogen_bonds_accepted": 1}, {"atoms": "Si2–C1", "group": "CH₃", "length_ang": 1.84, "bond_order": 0.84, "charge": -0.93, "angle_from_the_leaving_atom": 110}, {"atoms": "Si2–C3", "group": "CH₃", "length_ang": 1.844, "bond_order": 0.83, "charge": -0.94, "angle_from_the_leaving_atom": 111}, {"atoms": "Si2–F4", "group": "F", "length_ang": 1.641, "bond_order": 0.6, "charge": -0.58, "hydrogen_bonds_accepted": 1, "angle_from_the_leaving_atom": 105}]}, {"point": "saddle 1", "what": "Between the two ends of its descents, Si2–O10 forms.", "unstable_mode_per_cm": "34i", "that_mode_mostly_changes": ["Si2–O10"], "free_energy_at_25_C_kJ_per_mol": {"ωB97M-V": 49.1, "PBE0-D3(BJ)": 54.2, "r²SCAN-D4": 46.5, "LC-ωPBE-D3(BJ)": 56.5, "CCSD(T)": 54.9, "ωB97M-V in C-PCM": 48.0}, "energy_without_thermal_terms_by_ωB97M-V_kJ_per_mol": -17.2, "centre": "Si2", "centre's_charge": 1.77, "centre's_neighbours": [{"atoms": "Si2–O5", "group": "O(Si), which leaves", "length_ang": 1.643, "bond_order": 0.74, "charge": -1.01, "hydrogen_bonds_accepted": 0}, {"atoms": "Si2–C1", "group": "CH₃", "length_ang": 1.851, "bond_order": 0.82, "charge": -0.93, "angle_from_the_leaving_atom": 114}, {"atoms": "Si2–C3", "group": "CH₃", "length_ang": 1.857, "bond_order": 0.82, "charge": -0.92, "angle_from_the_leaving_atom": 114}, {"atoms": "Si2–F4", "group": "F", "length_ang": 1.658, "bond_order": 0.58, "charge": -0.61, "hydrogen_bonds_accepted": 0, "angle_from_the_leaving_atom": 100}, {"atoms": "Si2–O10", "group": "OH", "length_ang": 2.911, "bond_order": 0.06, "charge": -0.92, "hydrogen_bonds_accepted": 2, "angle_from_the_leaving_atom": 77}]}, {"point": "intermediate 1", "what": "an adduct", "molecules": "Si₂C₂H₁₀O₂F⁻ + 3 H₂O", "free_energy_at_25_C_kJ_per_mol": {"ωB97M-V": 19.4, "PBE0-D3(BJ)": 30.4, "r²SCAN-D4": 23.9, "LC-ωPBE-D3(BJ)": 28.4, "CCSD(T)": 22.0, "ωB97M-V in C-PCM": 20.2}, "energy_without_thermal_terms_by_ωB97M-V_kJ_per_mol": -62.0, "centre": "Si2", "centre's_charge": 1.69, "centre's_neighbours": [{"atoms": "Si2–O5", "group": "O(Si), which leaves", "length_ang": 1.847, "bond_order": 0.47, "charge": -1.03, "hydrogen_bonds_accepted": 1}, {"atoms": "Si2–C1", "group": "CH₃", "length_ang": 1.883, "bond_order": 0.79, "charge": -0.9, "angle_from_the_leaving_atom": 92}, {"atoms": "Si2–C3", "group": "CH₃", "length_ang": 1.88, "bond_order": 0.79, "charge": -0.9, "angle_from_the_leaving_atom": 94}, {"atoms": "Si2–F4", "group": "F", "length_ang": 1.811, "bond_order": 0.41, "charge": -0.65, "hydrogen_bonds_accepted": 1, "angle_from_the_leaving_atom": 171}, {"atoms": "Si2–O8", "group": "OH", "length_ang": 1.718, "bond_order": 0.67, "charge": -0.87, "hydrogen_bonds_accepted": 1, "angle_from_the_leaving_atom": 87}]}, {"point": "saddle 2", "what": "Between the two ends of its descents, Si2–O5 breaks.", "unstable_mode_per_cm": "125i", "that_mode_mostly_changes": ["Si2–O5"], "free_energy_at_25_C_kJ_per_mol": {"ωB97M-V": 27.7, "PBE0-D3(BJ)": 36.4, "r²SCAN-D4": 29.7, "LC-ωPBE-D3(BJ)": 36.5, "CCSD(T)": 32.3, "ωB97M-V in C-PCM": 30.7}, "energy_without_thermal_terms_by_ωB97M-V_kJ_per_mol": -49.3, "centre": "Si2", "centre's_charge": 1.74, "centre's_neighbours": [{"atoms": "Si2–O5", "group": "O(Si), which leaves", "length_ang": 2.326, "bond_order": 0.2, "charge": -1.03, "hydrogen_bonds_accepted": 2}, {"atoms": "Si2–C1", "group": "CH₃", "length_ang": 1.868, "bond_order": 0.8, "charge": -0.91, "angle_from_the_leaving_atom": 84}, {"atoms": "Si2–C3", "group": "CH₃", "length_ang": 1.868, "bond_order": 0.8, "charge": -0.91, "angle_from_the_leaving_atom": 84}, {"atoms": "Si2–F4", "group": "F", "length_ang": 1.694, "bond_order": 0.52, "charge": -0.65, "hydrogen_bonds_accepted": 0, "angle_from_the_leaving_atom": 175}, {"atoms": "Si2–O7", "group": "OH", "length_ang": 1.672, "bond_order": 0.74, "charge": -0.91, "hydrogen_bonds_accepted": 0, "angle_from_the_leaving_atom": 82}], "other_imaginary_modes_counted_as_real_per_cm": ["22i"]}, {"point": "the products' complex", "molecules": "SiC₂H₇OF + SiH₃O⁻ + 3 H₂O", "free_energy_at_25_C_kJ_per_mol": {"ωB97M-V": -4.1, "PBE0-D3(BJ)": -5.7, "r²SCAN-D4": -10.6, "LC-ωPBE-D3(BJ)": 0.6, "CCSD(T)": -3.9, "ωB97M-V in C-PCM": -5.6}, "energy_without_thermal_terms_by_ωB97M-V_kJ_per_mol": -69.9, "centre": "Si2", "centre's_charge": 1.77, "centre's_neighbours": [{"atoms": "Si2–O5", "group": "O(Si), which leaves", "length_ang": 3.579, "bond_order": 0, "charge": -1.03, "hydrogen_bonds_accepted": 3}, {"atoms": "Si2–C1", "group": "CH₃", "length_ang": 1.846, "bond_order": 0.83, "charge": -0.93}, {"atoms": "Si2–C3", "group": "CH₃", "length_ang": 1.85, "bond_order": 0.81, "charge": -0.94}, {"atoms": "Si2–F4", "group": "F", "length_ang": 1.653, "bond_order": 0.58, "charge": -0.59, "hydrogen_bonds_accepted": 1}, {"atoms": "Si2–O10", "group": "OH", "length_ang": 1.634, "bond_order": 0.81, "charge": -0.92, "hydrogen_bonds_accepted": 1}], "imaginary_modes_counted_as_real_per_cm": ["11i"]}], "barrier": {"at_25_C_kJ_per_mol": {"ωB97M-V": 49.1, "PBE0-D3(BJ)": 54.2, "r²SCAN-D4": 46.5, "LC-ωPBE-D3(BJ)": 56.5, "CCSD(T)": 54.9, "ωB97M-V in C-PCM": 48.0}, "range_over_the_methods_kJ_per_mol": 10.0, "that_range_as_percent_of_ωB97M-V's_barrier": 20, "by_ωB97M-V_it_runs": "from the separate reactants to saddle 1", "its_parts_by_ωB97M-V_kJ_per_mol": {"energy_in_a_vacuum": -74.9, "the_continuum": 57.7, "zero_point_energy": 10.1, "thermal_enthalpy": -3.1, "minus_T_times_entropy": 59.3}, "the_same_rise_by_the_structures'_B3LYP-D4_kJ_per_mol": 57.4}, "rates": [{"celsius": 25, "barrier_by_ωB97M-V_kJ_per_mol": 49.1, "log10_of_the_rate_per_second_with_1_mol_per_L_of_etchant": {"ωB97M-V": 4.2, "PBE0-D3(BJ)": 3.3, "r²SCAN-D4": 4.6, "LC-ωPBE-D3(BJ)": 2.9, "CCSD(T)": 3.2, "ωB97M-V in C-PCM": 4.4}, "log10_of_the_dilute_rate_constant_from_the_separate_reactants_by_ωB97M-V_L_per_mol_s": 4.2}, {"celsius": 80, "barrier_by_ωB97M-V_kJ_per_mol": 59.8, "log10_of_the_rate_per_second_with_1_mol_per_L_of_etchant": {"ωB97M-V": 4.0, "PBE0-D3(BJ)": 3.3, "r²SCAN-D4": 4.4, "LC-ωPBE-D3(BJ)": 2.9, "CCSD(T)": 3.2, "ωB97M-V in C-PCM": 4.2}}], "net_reaction": {"about": "That bond's reaction with the neutral reagent, between separate molecules in the continuum with no explicit water, each at 1 mol/L but for water, which is pure. Against eight measured equilibria, ωB97M-V's net reactions are 28 kJ/mol (109%) too favourable for the four in which HF replaces a borate's OH, and 6 (47%) off on average for the rest.", "smiles": "C[Si](C)(F)O[SiH3] + O >> C[Si](C)(O)F + O[SiH3]", "free_energy_at_25_C_kJ_per_mol": {"ωB97M-V": 5.1, "PBE0-D3(BJ)": 5.9, "r²SCAN-D4": 4.7, "LC-ωPBE-D3(BJ)": 7.3, "CCSD(T)": 7.5, "ωB97M-V in C-PCM": 5.5}, "energy_without_thermal_terms_by_ωB97M-V_kJ_per_mol": 18.2}, "starts_in_the_search": 9653, "series": ["Si–OSiH₃, with F or CH₃ on the centre, in which what changes is the number of CH₃ groups on the centre", "Si(CH₃)₂F–OSiH₃ with each etchant"], "structures_ang": {"the separate cluster": ["C 0.854 1.786 1.025", "Si 0.630 0.085 0.349", "C -0.235 -1.114 1.454", "F 2.125 -0.522 0.061", "O -0.094 0.168 -1.118", "Si -0.979 -0.533 -2.313", "H -0.127 2.251 1.215", "H 1.411 1.756 1.975", "H 1.407 2.421 0.315", "H 0.296 -1.211 2.414", "H -0.294 -2.110 0.986", "H -1.261 -0.769 1.661", "H -0.070 -1.138 -3.316", "H -1.860 -1.585 -1.748", "H -1.803 0.515 -2.959"], "the reactants' complex": ["C 0.537 -1.644 -1.498", "Si -0.723 -1.223 -0.225", "C -2.162 -2.369 -0.092", "F 0.024 -1.229 1.235", "O -1.227 0.332 -0.435", "Si -2.408 1.390 0.048", "O 2.277 1.873 0.692", "O 0.433 1.460 2.503", "O 3.478 -0.441 0.723", "O 0.987 2.003 -1.581", "H 1.357 -0.909 -1.502", "H 0.076 -1.653 -2.498", "H 0.959 -2.643 -1.303", "H -1.823 -3.397 0.113", "H -2.730 -2.375 -1.037", "H -2.841 -2.058 0.719", "H -2.877 1.041 1.410", "H -1.836 2.753 0.034", "H -3.544 1.311 -0.901", "H 2.875 2.610 0.878", "H 0.177 0.545 2.313", "H 1.157 1.654 1.817", "H 3.025 0.471 0.699", "H 3.081 -0.933 -0.010", "H 1.511 1.990 -0.713", "H 0.217 1.443 -1.388"], "saddle 1": ["C 0.718 -1.271 -1.326", "Si 0.962 -1.576 0.484", "C -0.476 -2.088 1.541", "F 1.932 -2.920 0.486", "O 1.960 -0.489 1.205", "Si 2.099 1.070 1.707", "O -1.868 1.502 -2.872", "O -0.208 2.790 -1.042", "O -2.604 -0.166 -0.758", "O -0.652 0.846 0.534", "H 0.267 -0.292 -1.522", "H 0.066 -2.050 -1.755", "H 1.691 -1.323 -1.841", "H -0.286 -3.074 1.993", "H -0.649 -1.362 2.348", "H -1.400 -2.155 0.946", "H 3.435 1.154 2.359", "H 2.093 2.027 0.580", "H 1.087 1.437 2.724", "H -2.201 0.847 -2.214", "H -0.358 2.021 -0.353", "H 0.748 2.809 -1.196", "H -1.816 0.211 -0.192", "H -2.383 -1.095 -0.915", "H -1.224 2.025 -2.339", "H -0.930 1.122 1.418"], "intermediate 1": ["C 0.956 1.393 -0.220", "Si -0.689 0.476 -0.233", "C -2.269 1.355 0.280", "F -0.921 0.907 -1.977", "O -0.383 -0.226 1.447", "Si -0.643 0.252 2.976", "O 1.601 -1.994 -1.759", "O -0.795 -1.148 -0.784", "O 1.096 0.137 -3.632", "O 1.889 -1.853 1.174", "H 1.768 0.696 -0.487", "H 1.185 1.788 0.782", "H 0.982 2.223 -0.943", "H -2.737 1.916 -0.542", "H -2.067 2.066 1.100", "H -3.003 0.627 0.663", "H -2.065 0.085 3.391", "H -0.288 1.684 3.194", "H 0.193 -0.567 3.896", "H 1.541 -2.891 -2.121", "H -0.838 -1.747 -0.024", "H 0.677 -1.759 -1.485", "H 1.423 -0.628 -3.117", "H 0.350 0.466 -3.084", "H 1.941 -1.972 0.206", "H 1.095 -1.284 1.299"], "saddle 2": ["C 0.567 2.394 0.412", "Si 1.015 1.068 -0.825", "C -0.004 0.790 -2.365", "F 2.345 1.834 -1.542", "O -0.679 -0.135 0.220", "Si -2.237 0.293 0.328", "O 1.944 -0.210 -0.278", "O 1.165 -3.177 1.555", "O 0.313 -0.717 2.625", "O -0.392 -2.608 -0.721", "H 0.651 2.008 1.439", "H -0.471 2.735 0.273", "H 1.229 3.269 0.314", "H -1.006 1.236 -2.268", "H -0.140 -0.287 -2.547", "H 0.483 1.232 -3.249", "H -2.659 0.521 1.744", "H -3.145 -0.761 -0.220", "H -2.558 1.549 -0.412", "H 1.454 -0.887 0.209", "H 0.666 -3.088 0.712", "H 0.944 -2.345 2.030", "H 1.013 -0.070 2.800", "H -0.068 -0.448 1.738", "H -0.526 -1.662 -0.416", "H 0.096 -2.532 -1.555"], "the products' complex": ["C -2.598 2.342 0.085", "Si -1.631 0.785 -0.138", "C -2.428 -0.750 0.519", "F -1.490 0.544 -1.767", "O 1.409 -1.034 0.371", "Si 1.354 -2.168 1.520", "O 1.921 2.496 -0.801", "O 3.551 0.214 -0.523", "O 0.622 -1.614 -2.130", "O -0.114 0.994 0.434", "H -2.737 2.553 1.158", "H -2.075 3.199 -0.370", "H -3.594 2.254 -0.379", "H -2.533 -0.689 1.614", "H -1.820 -1.638 0.282", "H -3.430 -0.891 0.083", "H 0.813 -3.468 1.016", "H 2.702 -2.467 2.093", "H 0.483 -1.767 2.668", "H 2.576 1.762 -0.774", "H 2.770 -0.315 -0.176", "H 3.779 -0.201 -1.368", "H 0.923 -1.428 -1.197", "H -0.087 -0.971 -2.282", "H 0.504 0.166 0.449", "H 1.129 2.091 -0.386"]}, "run_times": ["search by a learned potential (OrbMol-v2) plus a model of solvation (26 atoms): 557 s on 32 vCPUs (AMD EPYC).", "convergence of saddles, with the descents to their ends, by B3LYP-D4 in C-PCM water, in PySCF, 2 runs (26 atoms): 486 to 564 s each on 8 vCPUs (AMD EPYC).", "relaxation of the lowest candidates by B3LYP-D4 in C-PCM water, in PySCF, 3 runs (26 atoms): 286 to 375 s each on 8 vCPUs (AMD EPYC).", "vibrations by B3LYP-D4 in C-PCM water, in PySCF, 6 runs (15 to 26 atoms): 158 to 957 s each on 16 vCPUs (AMD EPYC, Intel Xeon).", "search by a learned potential (OrbMol-v2) plus a model of solvation, 3 runs (11 to 15 atoms): 17 to 298 s each on 16 vCPUs (AMD EPYC).", "relaxation of the lowest candidates by B3LYP-D4 in C-PCM water, in PySCF, 5 runs (3 to 15 atoms): 17 to 198 s each on 4 vCPUs (AMD EPYC).", "vibrations by B3LYP-D4 in C-PCM water, in PySCF, 4 runs (3 to 12 atoms): 7 to 175 s each on 4 vCPUs (AMD EPYC).", "search by a learned potential (OrbMol-v2) plus a model of solvation, 2 runs (3 to 6 atoms): 10 to 18 s each on 4 vCPUs (AMD EPYC).", "def2-TZVPD single points in PySCF, in four functionals in SMD water, and in ωB97M-V also in C-PCM and a vacuum, 10 runs (3 to 26 atoms): 18 to 971 s each on 4 vCPUs (AMD EPYC, Intel Xeon)."]}